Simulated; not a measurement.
{"formula": "SrTa4O11", "space_group": "P6_322", "property": "Seebeck coefficient against doping and temperature", "of": {"carriers": "holes"}, "method": {"name": "Boltzmann equation at a constant relaxation time, on HSE06's bands with spin–orbit coupling, as our own script fitted them to its levels and r²SCAN's", "program": "The DFT code and BoltzTraP2 26.3.1", "known_error": "In our only tests with gaps over 1 eV in r²SCAN, on three oxides and TiCoSb, whose gaps reach 2.2 eV, it fell short of all 14 measured coefficients, typically by a third. Our checks add no k-points between the lines that a note describes, so a value can occasionally be off by several times what they show, above all where many bands cross near an edge, as in a supercell."}, "notes": ["Each mass is that of one parabolic band with as many holes and the same conductivity or Seebeck coefficient.", "The values without an axis are for grains of all orientations side by side.", "While one sign of carrier conducts, the coefficient depends on how the relaxation time changes with energy, and not on its length. The second set of values has scattering in proportion to the density of states, which in doped crystals missed measurements by more, nearly always falling short, and sometimes had the wrong sign.", "Doping only moves the Fermi level in the static crystal's bands, which is crude at 10²¹ per cm³. Phonon drag and polarons are left out, and whether the crystal can be so doped or so heated isn't calculated.", "The remaining notes are on the crystal's structure and ground state.", "In a wide-gap oxide of Ti, V, Nb, Ta, Mo or W, the gap in r²SCAN is typically 0 to 15% below the measured edge of absorption, by our tests.", "With spin–orbit coupling a gap in r²SCAN is usually too narrow, so it needn't be nearer the real one than the gap without."], "caution": "Some of these results are doubtful; see the notes after them.", "values": {"net_doping_per_cm3": [1e+18, 1e+19, 1e+20, 1e+21], "seebeck_coefficient_microvolt_per_K": {"300 K": [549, 354, 184, 104], "600 K": [717, 519, 328, 171], "900 K": [793, 595, 398, 214]}, "seebeck_coefficient_with_scattering_by_density_of_states_microvolt_per_K": {"300 K": [460, 264, 82, 2], "600 K": [590, 392, 199, 46], "900 K": [673, 475, 279, 101]}, "seebeck_coefficient_by_axis_microvolt_per_K": {"a": {"300 K": [555, 360, 190, 104], "600 K": [717, 520, 328, 166], "900 K": [787, 589, 392, 206]}, "c": {"300 K": [505, 309, 132, null], "600 K": [null, null, null, null], "900 K": [null, null, null, null]}}, "conductivity_over_relaxation_time_1e18_per_ohm_m_s": {"300 K": [0.015, 0.15, 1.2, 6.7], "600 K": [0.0076, 0.076, 0.73, 5.7], "900 K": [0.0051, 0.051, 0.5, 4.4]}, "conductivity_over_relaxation_time_by_axis_1e18_per_ohm_m_s": {"a": {"300 K": [0.02, 0.19, 1.6, 9.5], "600 K": [0.01, 0.1, 1.0, 7.8], "900 K": [0.0068, 0.068, 0.67, 5.9]}, "c": {"300 K": [0.0054, 0.052, 0.37, null], "600 K": [null, null, null, null], "900 K": [null, null, null, null]}}, "fermi_level_below_the_valence_band_top_eV": {"300 K": [-0.1, -0.04, 0.03, 0.13], "600 K": [-0.29, -0.17, -0.05, 0.09], "900 K": [-0.52, -0.34, -0.16, 0.03]}, "conductivity_mass_in_electron_masses": {"300 K": [1.9, 1.9, 2.3, 4.2], "600 K": [3.7, 3.7, 3.9, 5.0], "900 K": [5.5, 5.6, 5.7, 6.4]}, "seebeck_mass_in_electron_masses": {"300 K": [1.5, 1.6, 1.8, 3.8], "600 K": [2.8, 2.8, 3.0, 3.7], "900 K": [3.4, 3.4, 3.4, 3.6]}, "highest_power_factor_over_relaxation_time_1e10_W_per_m_K2_s": {"300 K": 7.2, "600 K": 17, "900 K": 20}, "doping_at_that_power_factor_per_cm3": {"300 K": 1e+21, "600 K": 1e+21, "900 K": 1e+21}, "seebeck_coefficient_at_that_power_factor_microvolt_per_K": {"300 K": 104, "600 K": 171, "900 K": 214}, "gap_of_these_bands_eV": 4.88}, "structure": {"cell": {"a": 6.263, "c": 12.356}, "sites": [["Sr", "2c", "1/3", "2/3", 0.25], ["Ta", "2d", "1/3", "2/3", 0.75], ["Ta", "6g", 0.6433, 0, 0], ["O", "4f", "1/3", "2/3", 0.0342], ["O", "6g", 0.2448, 0, 0], ["O", "12i", 0.0624, 0.4344, 0.6542]], "relaxed_in": "r²SCAN", "starting_structure": "a measured one from the Crystallography Open Database"}, "ground_state": {"method": "r²SCAN", "program": "dft", "energy_above_hull_meV_per_atom": 0, "magnetic_order": "none"}, "notes_on_the_results": {"notes": ["The bands are r²SCAN's, corrected by a fit to HSE06's own levels at 36 k-points. Near the edges the fit misses a point that is left out of it by about 2 meV, on average.", "The bands have a gap of 4.88 eV, against a gap of 3.85 eV in r²SCAN with spin–orbit coupling.", "The sums count the calculated bands' states within 1.2 eV of the band edges, with BoltzTraP2's limit on the Fermi function's argument (fd._FD_XMAX) set to 60. For the second set, our script finds the mean squared velocity at each energy in bins of 0.005 meV, on up to eight randomly shifted k-meshes.", "BoltzTraP2 interpolated the bands from 161 k-points that symmetry leaves distinct, and misses further points near the edges by about 3 meV. The crystal's lattice planes lie up to 12.4 Å apart, so each k-point near a band edge was put on a line of 12 across the zone, at right angles to those planes. As a check, the sums were repeated with lines of half as many, and with a Fourier series that is smoother from one line to the next, each time with other random shifts. That changes the given tables of Seebeck coefficients and conductivities by 5% or less, with a coefficient's size taken as at least 86 μV/K and at most 500. Any that it changes by over 5%, or doesn't give, is null, as is an axis's coefficient wherever its conductivity is. So is any mass or power factor that rests on one, or itself changes by over 10%, or whose best doping isn't settled.", "The highest power factor is sought among the dopings of 10¹⁷ to 10²¹ per cm³ that give the coefficient the carriers' own sign, and leave the Fermi level within 0.5 eV of the gap. At 300, 600 and 900 K it is still rising at one of those limits."]}, "run_times": {"this_property": ["r²SCAN+SOC single point with band energies, 7 runs (32 atoms, 32 k-points): from 29 s (bands at 6 k-points) to 3.6 min (bands at 56 k-points) on 16 vCPUs, summing to 10 min.", "Gaussian-process model of a hybrid's correction to the bands, 3 runs: 1 to 2 s each on 4 vCPUs (Intel Xeon), summing to 4 s.", "HSE06+SOC single point with band energies, 5 runs (32 atoms, 18 k-points, bands at 6 k-points, light settings): 8.9 to 9.7 min each on 16 vCPUs (AMD EPYC), summing to 46 min.", "BoltzTraP2, band interpolation and Boltzmann transport, 3 runs (32 atoms, 56 bands): from 42 s (125 irreducible k-points) to 68 s (161 irreducible k-points) on 4 vCPUs (AMD EPYC), summing to 2.6 min.", "Together these used 15 vCPU-hours."]}}